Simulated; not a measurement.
{"series": "Loss of OMe from MCl2(OMe) as a radical, in the gas", "what_changes": "the central atom, M", "about": "These values are gathered from the members' own records, and the series may have further members that aren't given here. A pair of members is compared in the methods that have both. The methods disagree on it if two put it in opposite orders, each by more than any stated margin, and it's otherwise too close to tell if one is within that margin. Signs are counted likewise. A percentage is null where the mean size is within the margin. Agreement between methods doesn't show that they're right.", "quantities": [{"quantity": "the reaction's enthalpy at 298 K, in kJ/mol", "methods_and_checks": [{"for": ["ScCl2(OMe)", "YCl2(OMe)", "LaCl2(OMe)"], "about": "Single points, in Gaussian bases, on PBE0-D3(BJ) structures, with shared vibrational and spin–orbit terms. CCSD(T) is in a triple-zeta basis, with MP2's correction to quadruple zeta. A member may never have been made. The check that follows covers only the members that are marked as within it. On 30 measured transition metals' bond enthalpies (nearly all to F, Cl or methyl, and none of them to Zr or Hf), ωB97M-V is off by a mean of 18 kJ/mol (4.8%), and passes the marks that were set beforehand."}, {"for": ["BCl2(OMe)", "AlCl2(OMe)", "GaCl2(OMe)", "InCl2(OMe)", "PCl2(OMe)", "AsCl2(OMe)", "SbCl2(OMe)", "BiCl2(OMe)"], "about": "Single points, in Gaussian bases, on PBE0-D3(BJ) structures, with shared vibrational and spin–orbit terms. CCSD(T) is in a triple-zeta basis, with MP2's correction to quadruple zeta. A member may never have been made. The check that follows covers only the members that are marked as within it. On 36 measured main-group bond enthalpies (nearly all to H, halogens or alkyls, and none of them to Ga or In), ωB97M-V is off by a mean of 10 kJ/mol (3.1%), and passes the marks that were set beforehand."}], "members": [{"member": "ScCl2(OMe)", "note": "ωB97M-V's reaction energy is 27 kJ/mol below CCSD(T)'s 517 (both electronic), so the main value is unsure.", "ωB97M-V": 475.5, "PBE0-D3(BJ)": 467.3, "r²SCAN-D4": 471.4, "ωB97M(2)": 490.7, "CCSD(T)": 502.9}, {"member": "YCl2(OMe)", "ωB97M-V": 489.6, "PBE0-D3(BJ)": 468.3, "r²SCAN-D4": 468.4, "ωB97M(2)": 485.9, "CCSD(T)": 495.9}, {"member": "LaCl2(OMe)", "ωB97M-V": 492.2, "PBE0-D3(BJ)": 468.3, "r²SCAN-D4": 466.4, "ωB97M(2)": 487.5, "CCSD(T)": 487.9}, {"member": "BCl2(OMe)", "ωB97M-V": 568.9, "PBE0-D3(BJ)": 541.2, "r²SCAN-D4": 528.4, "ωB97M(2)": 570.7, "CCSD(T)": 568.2}, {"member": "AlCl2(OMe)", "ωB97M-V": 469.3, "PBE0-D3(BJ)": 438.7, "r²SCAN-D4": 438.8, "ωB97M(2)": 469.2, "CCSD(T)": 476.7}, {"member": "GaCl2(OMe)", "ωB97M-V": 347.4, "PBE0-D3(BJ)": 332.4, "r²SCAN-D4": 330.3, "ωB97M(2)": 362.3, "CCSD(T)": 368.9}, {"member": "InCl2(OMe)", "ωB97M-V": 276.7, "PBE0-D3(BJ)": 257.7, "r²SCAN-D4": 255.7, "ωB97M(2)": 286.7, "CCSD(T)": 287.3}, {"member": "PCl2(OMe)", "ωB97M-V": 364.6, "PBE0-D3(BJ)": 341.4, "r²SCAN-D4": 335.9, "ωB97M(2)": 370.0, "CCSD(T)": 366.9}, {"member": "AsCl2(OMe)", "ωB97M-V": 303.6, "PBE0-D3(BJ)": 291.5, "r²SCAN-D4": 289.0, "ωB97M(2)": 317.0, "CCSD(T)": 312.3}, {"member": "SbCl2(OMe)", "ωB97M-V": 298.0, "PBE0-D3(BJ)": 286.1, "r²SCAN-D4": 285.6, "ωB97M(2)": 311.5, "CCSD(T)": 309.1}, {"member": "BiCl2(OMe)", "ωB97M-V": 245.7, "PBE0-D3(BJ)": 238.2, "r²SCAN-D4": 239.5, "ωB97M(2)": 260.7, "CCSD(T)": 260.0}], "agreement": {"margin": 4.0, "all methods": {"on_each_member's_sign": {"agree": 11, "disagree": 0}, "on_each_pair's_order": {"agree": 50, "disagree": 2, "too_close_to_tell": 3}}, "PBE0-D3(BJ) against ωB97M-V": {"on_each_member's_sign": {"agree": 11, "disagree": 0}, "on_each_pair's_order": {"agree": 52, "disagree": 0, "too_close_to_tell": 3}, "mean_difference": -18.2, "mean_absolute_difference_as_percent_of_the_mean_size": 4.6, "mean_absolute_difference_in_changes_between_members_as_percent_of_their_mean_size": 7.3}, "r²SCAN-D4 against ωB97M-V": {"on_each_member's_sign": {"agree": 11, "disagree": 0}, "on_each_pair's_order": {"agree": 51, "disagree": 1, "too_close_to_tell": 3}, "mean_difference": -20.2, "mean_absolute_difference_as_percent_of_the_mean_size": 5.1, "mean_absolute_difference_in_changes_between_members_as_percent_of_their_mean_size": 10.1}, "ωB97M(2) against ωB97M-V": {"on_each_member's_sign": {"agree": 11, "disagree": 0}, "on_each_pair's_order": {"agree": 52, "disagree": 1, "too_close_to_tell": 2}, "mean_difference": 7.34, "mean_absolute_difference_as_percent_of_the_mean_size": 2.3, "mean_absolute_difference_in_changes_between_members_as_percent_of_their_mean_size": 7.1}, "CCSD(T) against ωB97M-V": {"on_each_member's_sign": {"agree": 11, "disagree": 0}, "on_each_pair's_order": {"agree": 50, "disagree": 2, "too_close_to_tell": 3}, "mean_difference": 9.51, "mean_absolute_difference_as_percent_of_the_mean_size": 2.6, "mean_absolute_difference_in_changes_between_members_as_percent_of_their_mean_size": 8.4}}}, {"quantity": "the length of the bond that breaks, in Å", "methods_and_checks": ["Relaxed in PBE0-D3(BJ), in the DFT code. On 33 measured gas-phase bond lengths, PBE0-D3(BJ) is off by a mean of 0.009 Å (0.5%), and passes the marks that were set beforehand."], "members": [{"member": "ScCl2(OMe)", "PBE0-D3(BJ)": 1.817}, {"member": "YCl2(OMe)", "PBE0-D3(BJ)": 1.968}, {"member": "LaCl2(OMe)", "PBE0-D3(BJ)": 2.075}, {"member": "BCl2(OMe)", "PBE0-D3(BJ)": 1.332}, {"member": "AlCl2(OMe)", "PBE0-D3(BJ)": 1.665}, {"member": "GaCl2(OMe)", "PBE0-D3(BJ)": 1.749}, {"member": "InCl2(OMe)", "PBE0-D3(BJ)": 1.957}, {"member": "PCl2(OMe)", "PBE0-D3(BJ)": 1.591}, {"member": "AsCl2(OMe)", "PBE0-D3(BJ)": 1.743}, {"member": "SbCl2(OMe)", "PBE0-D3(BJ)": 1.925}, {"member": "BiCl2(OMe)", "PBE0-D3(BJ)": 2.028}]}]}